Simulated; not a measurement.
{"formula": "Dy2O3", "space_group": "R-3c", "property": "band gap under pressure", "method": {"name": "r²SCAN, from cells of slightly less and more volume with the shape and atoms relaxed, at 0 K", "program": "our DFT code", "known_error": "In our tests of r²SCAN on nine mostly stiff crystals without moments, the gap's dE/d ln V was on average 1.0 eV from the measured one and its dE/dP 7 meV per GPa, though a soft crystal's error per GPa can be many times that; none of those tests used our PAW files with 4f in the core."}, "notes": ["With 4f held in the core, the band edges are those of the other electrons, and the real crystal may have a 4f level between them.", "The remaining notes are on the crystal's structure and ground state.", "Dy is calculated as trivalent, with its 4f electrons held in the core, so their moment and levels are left out. Its PAW file is pslibrary's, regenerated with an added f projector that was set by agreement with VASP.", "The gap in r²SCAN is usually too narrow, but the 4f levels that are left out, above all Pr's and Tb's, can really lie inside a wide gap, and make the real one narrower still."], "caution": "Some of these results are doubtful; see the notes after them.", "values": {"gap_slope_with_pressure_meV_per_GPa": 1.2, "gap_slope_with_log_volume_eV": -0.17, "least_direct_gap_slope_with_log_volume_eV": -1.2, "hydrostatic_bulk_modulus_GPa": 148}, "measured": ["Measured on Dy2O3 (Mn2O3 type, Ia-3): bulk modulus 150.62 GPa (polycrystal, 298 K, adiabatic, resonance).", "Measured on Dy2O3 (Mn2O3 type, Ia-3): bulk modulus 149.51 GPa (polycrystal, 298 K, isothermal, resonance).", "Measured on Dy2O3 (Ia-3): bulk modulus 150 GPa (293 K)."], "structure": {"cell": {"a": 5.78, "c": 15.031}, "sites": [["Dy", "12c", 0, 0, 0.1415], ["O", "18e", 0.2919, 0, 0.25]], "relaxed_in": "r²SCAN", "starting_structure": "a calculated one from the Open Quantum Materials Database"}, "ground_state": {"method": "r²SCAN", "program": "our DFT code", "energy_above_hull_meV_per_atom": 50, "band_gap_eV": 4.83, "magnetic_order_without_4f_moments": "none"}, "notes_on_the_results": {"notes": ["With 2% less and more volume (steps of 0.02 in ln V), and the shape and atoms relaxed, the pressure changes by +3.06 and −2.87 GPa, which is a bulk modulus of 148 GPa. Each 1% of volume changes a by 0.22% and c by 0.56%.", "The r²SCAN gap changes by +1 meV when squeezed and by −6 meV when stretched, so dE/d ln V is −0.17 eV and dE/dP is 1.2 meV per GPa. The two sides differ, so that slope is rough.", "The least direct gap changes by +22 meV when squeezed and by −26 meV when stretched, so its dE/d ln V is −1.20 eV and its dE/dP is 8.1 meV per GPa.", "A slope of under 1 eV in the volume is within the method's error, so even its sign is unsure.", "The remaining notes are on the crystal's structure and ground state.", "The crystal lies 50 meV per atom above another structure of this formula, one from the Materials Project in space group Ia-3."]}, "run_times": {"this_property": ["Our DFT code, r²SCAN relaxation in a fixed cell, 5 runs (10 atoms, 320 k-points): from 6 s (1 step) to 14 s (4 steps) on 16 vCPUs (AMD EPYC), summing to 44 s.", "Our DFT code, r²SCAN single point with band energies, 3 runs (10 atoms, 4×4×4 k-mesh, bands at 36 k-points): 6 s each on 4 vCPUs (AMD EPYC), summing to 18 s.", "Together these used 13 vCPU-minutes."]}}